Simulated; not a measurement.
{"formula": "ScZr2Rh", "space_group": "I4/mmm", "property": "electric field gradients and quadrupole couplings", "method": {"name": "r²SCAN", "program": "dft", "known_error": "In our tests on 74 crystals, 83 quadrupole couplings of various elements lay typically 10% from the measured ones, and within 25% four times in five, though small ones can be far off."}, "notes": ["The gradients are for atoms at rest. Vzz is the tensor's principal value of largest size. A coupling is the size of eQVzz/h, for the isotope's tabulated quadrupole moment Q (Stone, IAEA, INDC(NDS)-0833, 2021). A site's number counts its element's sites in the structure's order."], "caution": "Some of these results are doubtful; see the notes after them.", "values": {"sites": {"Sc": {"Vzz_1e21_V_per_m2": 0.42, "asymmetry": 0.0, "Vzz_axis": "along c", "isotope": "45Sc", "quadrupole_coupling_size_MHz": 2.26, "highest_NQR_line_MHz": 0.484}, "Zr1": {"Vzz_1e21_V_per_m2": 5.27, "asymmetry": 0.19, "isotope": "91Zr", "quadrupole_coupling_size_MHz": 22.4, "highest_NQR_line_MHz": 6.68}, "Zr2": {"Vzz_1e21_V_per_m2": 0.87, "asymmetry": 0.0, "isotope": "91Zr", "quadrupole_coupling_size_MHz": 3.72, "highest_NQR_line_MHz": 1.12}, "Rh": {"Vzz_1e21_V_per_m2": -1.28, "asymmetry": 0.0}}}, "structure": {"cell": {"a": 4.655, "c": 14.889}, "sites": [["Sc", "4e", 0, 0, 0.146], ["Zr", "4c", 0, 0.5, 0], ["Zr", "4e", 0, 0, 0.3591], ["Rh", "4d", 0, 0.5, 0.25]], "relaxed_in": "r²SCAN", "starting_structure": "a calculated one from the Alexandria database"}, "ground_state": {"method": "r²SCAN", "program": "dft", "energy_above_hull_meV_per_atom": 96, "magnetic_order": "none"}, "notes_on_the_results": {"notes": ["At Zr1, Zr2 and Rh, a coarser mesh of k-points may change the gradient by up to a quarter, or by 0.04 × 10²¹ V/m² where it is small."]}, "run_times": {"this_property": ["r²SCAN single point with electric field gradients (8 atoms, 2,700 k-points): 24 s on 16 vCPUs (Intel Xeon).", "r²SCAN single point with electric field gradients (8 atoms, 1,200 k-points): 26 s on 4 vCPUs (Intel Xeon).", "Together these used 8.1 vCPU-minutes."]}}